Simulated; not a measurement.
{"formula": "Tl3OBr", "space_group": "P6_3/mmc", "property": "Bader charges", "method": {"name": "r²SCAN+rVV10, with Bader's analysis of the density", "program": "our DFT code", "known_error": "In our tests on over 100 crystals, our DFT code's and VASP's mean charges of an element differed by 0.01 e in the median, and by about 0.3 e at most, in perchlorates, where our DFT code's match a calculation with all the electrons."}, "notes": ["A Bader charge is not an oxidation state: in a salt it's usually smaller, and in an alloy it also counts how the atoms share the space.", "Our own script averages the atoms' charges, and gives any maximum of the density on a bond between two like atoms of a non-metal or metalloid to those atoms.", "The values leave out spin–orbit coupling.", "The remaining notes are on the crystal's structure and ground state.", "The gap in r²SCAN+rVV10 is typically 20 to 30% too narrow, by our tests.", "With spin–orbit coupling a gap in r²SCAN+rVV10 is usually too narrow, so it needn't be nearer the real one than the gap without."], "structure": {"cell": {"a": 6.972, "c": 6.297}, "sites": [["Tl", "6h", 0.8357, 0.6714, 0.25], ["O", "2a", 0, 0, 0], ["Br", "2c", "1/3", "2/3", 0.25]], "relaxed_in": "r²SCAN+rVV10", "starting_structure": "a calculated one, made by putting other elements into a structure from the Materials Project or the Crystallography Open Database and relaxing it with the learned potential PET-OMat"}, "values": {"mean_charges_e": {"Tl": 0.63, "O": -1.18, "Br": -0.69}, "mean_basin_volumes_Å3": {"Tl": 28.1, "O": 13.2, "Br": 35.1}}, "ground_state": {"method": "r²SCAN+rVV10", "program": "our DFT code", "energy_above_hull_meV_per_atom": 10, "magnetic_order": "none"}, "run_times": {"this_property": ["Our DFT code, r²SCAN+rVV10 single point with Bader charges (10 atoms, 162 k-points): 28 s on 4 vCPUs (Intel Xeon)."]}}